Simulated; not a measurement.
{"formula": "TiPdIn", "space_group": "P6_3/mmc", "property": "magnetic ground state among collinear orders", "method": {"name": "r²SCAN", "program": "dft", "known_error": "On metals with no moment on V to Ni or in an f shell in our tests, it told rightly whether a magnet has a net moment or is an antiferromagnet in 4 of 7, gave moments to 7 of 18 that have no magnetic order, and made weak magnets' moments several times too large. Its competing phases and elements may have used any of our builds. Put on one zero, their energies agreed within 0.13 meV per atom in nine of ten, but about one magnetic run in fifty ended in another state."}, "notes": ["The moments are spins alone, and a site's is that within a sphere whose radius is about 0.4 of its atom's shortest bond."], "caution": "Some of these results are doubtful; see the notes after them.", "structure": {"cell": {"a": 4.621, "c": 5.642}, "sites": [["Ti", "2a", 0, 0, 0], ["Pd", "2c", "1/3", "2/3", 0.25], ["In", "2d", "1/3", "2/3", 0.75]], "relaxed_in": "r²SCAN", "starting_structure": "a calculated one from the Alexandria database"}, "values": {"magnetic_order": "antiferromagnetic", "kind_of_order_is_decided_in_this_method": true, "net_moment_μB_per_formula_unit": 0.0, "site_moments_μB": {"Ti": [0.58, -0.58], "Pd": [0.04, -0.04, 0.0]}, "list_of_orders": [{"order": "spins opposed in half of the Ti–Ti pairs at 2.82 Å and 2/3 at 4.62 Å", "energy_meV_per_magnetic_atom": -8.2}, {"order": "the ground state's order (spins opposed in half of the Ti–Ti pairs at 2.82 Å and 1/3 at 4.62 Å)", "energy_meV_per_magnetic_atom": -8.0}, {"order": "spins opposed in half of the Ti–Ti pairs at 2.82 Å and none at 4.62 Å", "energy_meV_per_magnetic_atom": -6.3}, {"order": "spins opposed in none of the Ti–Ti pairs at 2.82 Å and 2/3 at 4.62 Å (0.8 μB on Ti)", "energy_meV_per_magnetic_atom": 0.0}, {"order": "parallel spins (0.7 μB on Ti)", "energy_meV_per_magnetic_atom": 0}]}, "ground_state": {"method": "r²SCAN", "program": "dft", "energy_above_hull_meV_per_atom": 10}, "notes_on_the_results": {"notes": ["By their coarse meshes of k-points, the list's energies can be several meV off.", "Spins are opposed in half of the Ti–Ti pairs at 2.82 Å. Only some starts reach its moments, and DFT often gives such a metal moments that the real one lacks, so this one's may not be real.", "This is the lowest state found from 16 collinear starts. The list's distances and energies, per Ti, are from rougher runs with fewer k-points, on one structure close to the final one. With the two compared states relaxed and with the full k-points, this state lies 8.9 meV per Ti below parallel spins. The order that is lowest in the list ends 0.3 meV per Ti above this one.", "In its magnetic order, a distortion shifts atoms by up to 0.03 Å, which is averaged out in the structure that is given."]}}